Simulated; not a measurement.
{"formula": "Fr2S2O7", "space_group": "P-1", "property": "electric field gradients and quadrupole couplings", "method": {"name": "r²SCAN", "program": "dft", "known_error": "In our tests on 74 crystals, 83 quadrupole couplings of various elements lay typically 10% from the measured ones, and within 25% four times in five, though small ones can be far off."}, "notes": ["The gradients are for atoms at rest. Vzz is the tensor's principal value of largest size. A coupling is the size of eQVzz/h, for the isotope's tabulated quadrupole moment Q (Stone, IAEA, INDC(NDS)-0833, 2021). A site's number counts its element's sites in the structure's order.", "We haven't compared a gradient at Fr1 and Fr2 with measurement, so the known error doesn't cover it.", "The values leave out spin–orbit coupling.", "The remaining notes are on the crystal's structure and ground state.", "Nearly all the compounds of Fr from which the hull is built are copies of like elements' compounds, so a missing competing phase is likelier than usual.", "The gap in r²SCAN is typically 20 to 30% too narrow, by our tests."], "caution": "Some of these results are doubtful; see the notes after them.", "structure": {"cell": {"a": 7.1, "b": 8.243, "c": 8.197, "alpha": 80.73, "beta": 85.76, "gamma": 71.8}, "sites": [["Fr", "2i", 0.1955, 0.3455, 0.321], ["Fr", "2i", 0.2526, 0.968, 0.8072], ["S", "2i", 0.2895, 0.8208, 0.3442], ["S", "2i", 0.3568, 0.391, 0.8175], ["O", "2i", 0.1295, 0.766, 0.4308], ["O", "2i", 0.3157, 0.5655, 0.8509], ["O", "2i", 0.2285, 0.9475, 0.1977], ["O", "2i", 0.2273, 0.3703, 0.6986], ["O", "2i", 0.4182, 0.8643, 0.4478], ["O", "2i", 0.3864, 0.2594, 0.962], ["O", "2i", 0.4223, 0.639, 0.2774]], "relaxed_in": "r²SCAN", "starting_structure": "a guess, made by putting other elements into another crystal's structure, with its cell estimated from like compounds, by learned potentials and a fit to DFT's volumes"}, "values": {"sites": {"Fr1": {"Vzz_1e21_V_per_m2": 6.79, "asymmetry": 0.95}, "Fr2": {"Vzz_1e21_V_per_m2": 14.3, "asymmetry": 0.38}, "S1": {"Vzz_1e21_V_per_m2": 8.01, "asymmetry": 0.07, "isotope": "33S", "quadrupole_coupling_size_MHz": 13.4, "highest_NQR_line_MHz": 6.73}, "S2": {"Vzz_1e21_V_per_m2": 8.31, "asymmetry": 0.11, "isotope": "33S", "quadrupole_coupling_size_MHz": 14.0, "highest_NQR_line_MHz": 6.99}, "O1": {"Vzz_1e21_V_per_m2": 12.7, "asymmetry": 0.27, "Vzz_axis": "towards a neighbouring S", "isotope": "17O", "quadrupole_coupling_size_MHz": 7.85, "highest_NQR_line_MHz": 2.32}, "O2": {"Vzz_1e21_V_per_m2": 12.6, "asymmetry": 0.32, "Vzz_axis": "towards a neighbouring S", "isotope": "17O", "quadrupole_coupling_size_MHz": 7.77, "highest_NQR_line_MHz": 2.29}, "O3": {"Vzz_1e21_V_per_m2": 12.8, "asymmetry": 0.23, "Vzz_axis": "towards a neighbouring S", "isotope": "17O", "quadrupole_coupling_size_MHz": 7.92, "highest_NQR_line_MHz": 2.35}, "O4": {"Vzz_1e21_V_per_m2": 12.8, "asymmetry": 0.24, "Vzz_axis": "towards a neighbouring S", "isotope": "17O", "quadrupole_coupling_size_MHz": 7.95, "highest_NQR_line_MHz": 2.36}, "O5": {"Vzz_1e21_V_per_m2": 12.6, "asymmetry": 0.22, "Vzz_axis": "towards a neighbouring S", "isotope": "17O", "quadrupole_coupling_size_MHz": 7.82, "highest_NQR_line_MHz": 2.32}, "O6": {"Vzz_1e21_V_per_m2": 12.8, "asymmetry": 0.23, "Vzz_axis": "towards a neighbouring S", "isotope": "17O", "quadrupole_coupling_size_MHz": 7.9, "highest_NQR_line_MHz": 2.34}, "O7": {"Vzz_1e21_V_per_m2": 16.7, "asymmetry": 0.79, "Vzz_axis": "at 27° to its shortest bond (to S)", "isotope": "17O", "quadrupole_coupling_size_MHz": 10.3, "highest_NQR_line_MHz": 2.83}}}, "ground_state": {"method": "r²SCAN", "program": "dft", "energy_above_hull_meV_per_atom": 0, "magnetic_order": "none"}, "notes_on_the_results": {"notes": ["By Löwdin's projections, O3's p orbital along the axis of Vzz holds 1.46 electrons, and the two across it 1.78 each on average; O4's p orbital along the axis of Vzz holds 1.47 electrons, and the two across it 1.78 each on average; O7's p orbital along the axis of Vzz holds 1.37 electrons, and the two across it 1.79 each on average. These counts move charge from anions to cations, so they compare only between sites with like neighbours, and to about 0.03 electron. In our tests such counts followed large changes of a gradient, but not always those of about 10%.", "Where the asymmetry is near 1, Vzz's sign and axis say little.", "The remaining notes are on the crystal's structure and ground state.", "The crystal's relaxation moved far from the starting structure."]}, "run_times": {"this_property": ["r²SCAN single point with electric field gradients (22 atoms, 96 k-points): 28 s on 16 vCPUs (Intel Xeon).", "r²SCAN single point (22 atoms, 96 k-points): 46 s on 16 vCPUs (Intel Xeon).", "Together these used 20 vCPU-minutes."]}}